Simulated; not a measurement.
{"film": "amorphous AlN", "guest": "Al", "method": "Plane-wave PAW DFT in our DFT code, at Γ, in fixed periodic cells with one added atom of the guest. Many starts were proposed by a learned potential, and r²SCAN found every structure here, with a cutoff of 330 eV, coarse grids and a held total spin. Energies are single points at those structures, with a free spin and the program's search for lower electronic states, in r²SCAN, r²SCAN+rVV10 and PBEsol at 570 eV, and in HSE06 and DD-PBE0 at 510 eV. (The cutoffs are smooth, and the program's warnings quote their upper ends, 10% higher.) Another method may prefer another site, spin or path than r²SCAN's. DD-PBE0 is PBE0 with 1/ε∞ of exact exchange, here 0.23. A full shell with a wide gap was tested for a magnetic state only in r²SCAN. There is no spin–orbit coupling, and no thermal or zero-point term. A cell's highest filled and lowest empty Kohn–Sham levels are given where they lie at the guest, shifted for its images, which can put them outside the gap.", "cells": "The film is modelled by 6 periodic cells, with no surface, which were chosen from 12 for a low energy and a wide gap. First the learned potential PET-MAD-S 1.6 quenched them from the melt at a median rate of about 100 K/ps, with springs to keep hot anions from pairing. r²SCAN, in an earlier build of our DFT code, then aged each by keeping whichever of over 100 local disturbances lowered it, and r²SCAN+rVV10 relaxed it to zero stress. This record uses 3 of them.", "check_against_measurements": "We found no measured energy of solution or charge level to check these against. Ten ions' bonds in silica, two silicate glasses and As₂Se₃ were a mean of 3.7% from those in X-ray absorption, and mostly too long, which missed our mark of 3%. The measured ions have compensating charges nearby, which these lack, and six are in a glass of another composition.", "known_errors": "Cells scatter by a median 0.14 eV, and in 10 trials another seed's first search moved the stablest energy by a mean of 0.15 eV (each about 6% of a typical one), and at worst by 0.65 eV. In cells four times as large, 9 energies at charge +1 moved by a mean of 0.02 eV (about 1%), 16 at +2 by 0.10 eV (2%), and 10 at higher charges by 0.25 eV (5%), and at worst by 0.53 eV. About a tenth of charged sites have a potential that is centred away from the guest, and can be further off. VASP's r²SCAN, at the same structures, differed from 21 energies of solution by a mean of 0.04 eV (1.5%). A search twice as hard found a site over 0.1 eV lower for 16 of 81 charges, and ended that much higher for 3. Real films have rarer and deeper sites, and other defects, than a few small cells do, and their density may differ.", "film_alone": {"atoms_in_a_cell": {"Al": 54, "N": 54}, "density_g_per_cm3": 3.11, "r²SCAN_permittivity_at_Γ_as_a_median_of_three_cells": {"static": 9.71, "optical": 4.26}, "gap_at_Γ_eV": {"r²SCAN": 2.81, "r²SCAN+rVV10": 2.77, "PBEsol": 2.27, "HSE06": 3.54, "DD-PBE0": 4.12}}, "definitions": "An energy of solution is that of moving one atom from its own crystal (fcc Al, relaxed in each semilocal method on a dense mesh), or from the vacuum, to the lowest site found in a cell. Any electrons go to or from the middle of that method's gap. A real contact sets another Fermi level, and each eV higher adds the charge × 1 eV, so a negative energy needn't mean that the metal dissolves. A charge is the whole cell's, and needn't be the guest's oxidation state. Its images are corrected by Kumagai and Oba's scheme. Charges from 0 to +3 were tried. A learned potential relaxed over 100 starts in a cell, in its voids and its bonds, and at each charge r²SCAN relaxed the lowest few and some others. The guest replaces no atom, so a slow reaction with the film could end lower. A charge has values only if r²SCAN leaves no loose electron, hole or spin in the film in at least half of the cells, though the film's own bonds may take up or give a pair of electrons. A level under 0 or over the gap lies in a band. Two of the film's atoms count as bonded up to 0.33 Å over their covalent radii's sum, unless both are Si, Ge, B or P and they share two or more N, O or C neighbours. A bond is listed as broken or made only if their distance also changes by over 0.5 Å, and a metal's contacts with metals, Si or Ge aren't listed.", "stablest_charge_at_mid-gap": {"r²SCAN": "+1", "r²SCAN+rVV10": "+1", "HSE06": "+3", "DD-PBE0": "+3"}, "its_mean_energy_of_solution_eV": {"from_its_crystal": {"r²SCAN": 0.12, "r²SCAN+rVV10": -0.01, "PBEsol": -0.2}, "from_the_free_atom": {"r²SCAN": -3.47, "r²SCAN+rVV10": -3.74, "PBEsol": -4.01, "HSE06": -3.96, "DD-PBE0": -3.93}}, "references'_moments_μB": {"the_free_atom": 1.0}, "mean_charge_levels_over_the_valence_edge_eV": {"r²SCAN": {"+3/+1": 1.32, "+1/0": 2.28}, "r²SCAN+rVV10": {"+3/+1": 1.31, "+1/0": 2.26}, "PBEsol": {"+3/+1": 1.16, "+1/0": 2.08}, "HSE06": {"+3/+1": 1.93, "+1/0": 2.91}, "DD-PBE0": {"+3/+1": 2.21, "+1/0": 3.2}}, "methods_agree_on": {"the_stablest_charge": false, "the_sign_from_its_crystal": false, "the_sign_from_the_free_atom": true}, "by_charge": {"0": {"mean_from_its_crystal_eV": {"r²SCAN": 0.99, "r²SCAN+rVV10": 0.87, "PBEsol": 0.79}, "mean_from_the_free_atom_eV": {"r²SCAN": -2.59, "r²SCAN+rVV10": -2.87, "PBEsol": -3.01, "HSE06": -2.51, "DD-PBE0": -2.49}, "r²SCAN_lowest_sites": {"cell 1": {"from_its_crystal_eV": 1.11, "film's_bonds_changed": {"broken": {"Al–N": 4}, "made": {"Al–N": 4}}, "neighbours_Å": "N 1.88, N 1.96, Al 2.54, Al 2.72", "cell's_moment_μB": 1.0, "guest's_Hirshfeld_moment_μB": 0.29, "highest_filled_level": {"over_the_film's_valence_edge_eV": 1.75, "share_on_the_guest": 0.29}, "lowest_empty_level": {"over_the_film's_valence_edge_eV": 3.06, "share_on_the_guest": 0.26}, "atoms_within_3.6_Å_of_the_guest_xyz": "N 1.66 -0.77 0.43; N -1.54 -0.17 1.21; Al 0.00 2.37 -0.92; Al 0.50 -0.68 -2.59; Al 1.61 -0.43 2.22; Al -2.50 -1.30 0.04; N -1.40 -2.84 -0.02; N 0.33 -1.77 2.61; Al 2.11 -2.32 -0.57; N -2.87 -0.49 -1.61; Al -1.27 -0.94 2.96; Al 0.02 -3.10 1.30; Al 3.37 -0.08 0.08; N -1.78 2.51 -1.39; Al -2.19 1.03 -2.41; N 1.07 -2.45 -2.14; Al -2.40 1.18 2.20; N 2.21 1.38 2.33; Al 2.28 2.59 0.80; N 0.61 3.48 0.42"}, "cell 2": {"from_its_crystal_eV": 0.46, "film's_bonds_changed": {"broken": {"Al–N": 12}, "made": {"Al–N": 11}}, "neighbours_Å": "N 1.81, N 1.82, N 1.90, N 1.91", "guest's_Bader_charge_e": 2.49, "cell's_moment_μB": 1.0, "atoms_within_3.6_Å_of_the_guest_xyz": "N 0.49 -0.68 -1.60; N 1.02 1.44 0.44; N 0.02 -1.32 1.36; N -1.78 0.47 0.50; Al -1.81 -1.35 0.92; Al -0.16 2.55 -0.49; Al 2.54 0.32 0.66; Al -1.29 1.72 1.80; Al -0.55 -2.27 -1.80; Al 0.57 0.73 -2.84; Al 0.80 -0.39 2.89; N -0.55 2.14 -2.17; Al 2.04 -1.78 -1.57; Al 0.60 -3.05 0.95; N -2.20 -2.37 -0.78; N -0.17 1.20 3.18; N 0.85 -3.20 -0.91; N 3.32 -1.05 -0.42; N 2.64 -0.29 2.38"}, "cell 3": {"from_its_crystal_eV": 1.41, "film's_bonds_changed": {"broken": {"Al–N": 2}}, "neighbours_Å": "N 1.83, N 1.87, N 1.96, Al 2.52, Al 2.54", "guest's_Bader_charge_e": 1.16, "cell's_moment_μB": 1.0, "guest's_Hirshfeld_moment_μB": 0.13, "highest_filled_level": {"over_the_film's_valence_edge_eV": 2.04, "share_on_the_guest": 0.14}, "atoms_within_3.6_Å_of_the_guest_xyz": "N -0.82 1.15 -1.17; N 0.03 -1.83 -0.36; N -1.50 -0.08 1.26; Al -1.48 -1.86 0.80; Al 1.98 -0.83 1.32; Al 1.40 1.81 1.10; Al -2.18 1.31 0.18; Al -0.42 0.28 2.76; Al -1.15 -1.96 -1.75; Al -0.55 0.78 -2.94; Al 0.02 2.75 -1.47; N 2.98 0.72 0.91; Al 2.85 1.37 -0.91; N 1.66 2.77 -0.67; N 1.15 -0.89 2.98; N -0.05 -1.08 -3.17; Al 1.48 -3.03 -0.50; N -2.78 -1.92 -0.69"}}}, "+1": {"mean_from_its_crystal_eV": {"r²SCAN": 0.12, "r²SCAN+rVV10": -0.01, "PBEsol": -0.16}, "mean_from_the_free_atom_eV": {"r²SCAN": -3.47, "r²SCAN+rVV10": -3.74, "PBEsol": -3.96, "HSE06": -3.66, "DD-PBE0": -3.63}, "r²SCAN_lowest_sites": {"cell 1": {"from_its_crystal_eV": 0.51, "charge_correction_in_that_eV": 0.13, "film's_bonds_changed": {"broken": {"Al–N": 4}, "made": {"Al–N": 5}}, "neighbours_Å": "N 1.85, N 1.90, Al 2.55", "guest's_Bader_charge_e": 1.06, "cell's_moment_μB": 0, "highest_filled_level": {"over_the_film's_valence_edge_eV": 0.02, "share_on_the_guest": 0.28}, "atoms_within_3.6_Å_of_the_guest_xyz": "N 1.65 -0.78 0.32; N -1.51 -0.20 1.13; Al 0.01 2.31 -1.08; Al 1.67 -0.49 2.13; Al -2.49 -1.34 -0.04; N 0.37 -1.80 2.54; N -1.35 -2.84 -0.12; Al 2.12 -2.35 -0.68; Al -1.23 -0.98 2.88; Al 0.59 -0.90 -3.13; N -2.82 -0.53 -1.70; Al 0.06 -3.14 1.22; Al 3.38 -0.12 -0.04; Al -2.39 1.15 2.12; N -1.76 2.48 -1.51; N 2.23 1.33 2.21; N 0.63 3.38 0.30; Al -2.17 0.99 -2.51; N 1.07 -2.47 -2.23; Al 2.32 2.56 0.69"}, "cell 2": {"from_its_crystal_eV": -0.46, "charge_correction_in_that_eV": 0.04, "film's_bonds_changed": {"broken": {"Al–N": 12}, "made": {"Al–N": 11}}, "neighbours_Å": "N 1.80, N 1.82, N 1.90, N 1.90", "guest's_Bader_charge_e": 2.49, "cell's_moment_μB": 0, "atoms_within_3.6_Å_of_the_guest_xyz": "N 0.48 -0.66 -1.61; N 1.03 1.44 0.44; N 0.03 -1.33 1.36; N -1.78 0.46 0.50; Al -1.80 -1.35 0.92; Al -0.14 2.55 -0.50; Al 2.54 0.32 0.67; Al -1.27 1.71 1.80; Al -0.55 -2.26 -1.81; Al 0.57 0.74 -2.85; Al 0.81 -0.39 2.89; Al 2.02 -1.74 -1.59; N -0.54 2.15 -2.18; Al 0.60 -3.05 0.94; N -2.21 -2.39 -0.80; N -0.16 1.20 3.18; N 0.86 -3.18 -0.92; N 3.31 -1.05 -0.43; N 2.65 -0.30 2.38; N -1.27 3.27 0.76"}, "cell 3": {"from_its_crystal_eV": 0.31, "charge_correction_in_that_eV": 0.22, "film's_bonds_changed": {"broken": {"Al–N": 1}}, "neighbours_Å": "N 1.80, N 1.86, N 1.90, Al 2.46, Al 2.58", "guest's_Bader_charge_e": 2.21, "cell's_moment_μB": 0, "highest_filled_level": {"over_the_film's_valence_edge_eV": -0.01, "share_on_the_guest": 0.18}, "atoms_within_3.6_Å_of_the_guest_xyz": "N -0.77 1.04 -1.25; N 0.32 -1.81 -0.31; N -1.45 -0.18 1.21; Al 1.55 1.65 0.94; Al -2.16 1.19 0.10; Al -1.36 -1.97 0.77; Al 1.99 -1.13 1.19; Al -0.40 0.04 2.76; Al -0.93 -2.06 -1.77; Al 0.13 2.61 -1.56; N 3.00 0.42 0.71; Al -0.48 0.65 -3.02; N 1.78 2.62 -0.78; N 1.20 -1.04 2.86; Al 2.96 1.21 -1.07; N -2.59 -2.06 -0.73; N 0.05 -1.19 -3.22"}}}, "+3": {"mean_from_its_crystal_eV": {"r²SCAN+rVV10": 0.14, "PBEsol": -0.2}, "mean_from_the_free_atom_eV": {"r²SCAN": -3.3, "r²SCAN+rVV10": -3.6, "PBEsol": -4.01, "HSE06": -3.96, "DD-PBE0": -3.93}, "r²SCAN_lowest_sites": {"cell 1": {"from_its_crystal_eV": 0.5, "charge_correction_in_that_eV": 1.39, "film's_bonds_changed": {"broken": {"Al–N": 5}, "made": {"Al–N": 5}}, "neighbours_Å": "N 1.88, N 1.89, N 1.92, N 1.98", "guest's_Bader_charge_e": 2.49, "cell's_moment_μB": 0, "atoms_within_3.6_Å_of_the_guest_xyz": "N 1.72 0.18 -0.74; N -1.00 -1.25 1.01; N -0.32 1.21 1.45; N -0.94 0.33 -1.71; Al -1.98 0.30 1.54; Al -0.98 -2.49 -0.35; N 0.81 -2.47 -1.05; Al -2.03 1.73 -1.08; Al 1.75 -1.23 -2.01; Al 0.41 0.98 -2.79; Al 2.34 1.90 -0.56; Al 0.85 0.61 2.89; Al 0.06 2.95 1.04; Al 3.08 -0.42 0.52; N 2.55 0.08 2.23; Al -0.38 -2.16 2.62; N -3.26 1.11 0.24; N -1.06 3.32 -0.48; Al -2.01 -0.94 -2.79; Al 1.91 -3.00 0.48"}, "cell 2": {"charge_correction_in_that_eV": 1.09, "film's_bonds_changed": {"broken": {"Al–N": 7}, "made": {"Al–N": 8}}, "neighbours_Å": "N 1.83, N 1.86, N 1.88, N 1.89", "guest's_Bader_charge_e": 2.5, "cell's_moment_μB": 0, "atoms_within_3.6_Å_of_the_guest_xyz": "N 1.18 -0.52 1.31; N 0.07 1.58 -0.98; N -0.45 -1.25 -1.32; N -1.61 0.01 0.98; Al -2.17 -0.65 -1.12; Al -0.34 -0.86 2.43; Al 1.12 0.92 -2.28; Al 1.86 1.26 1.60; Al 1.29 -1.77 -1.82; Al -1.61 1.93 1.55; N 2.41 -0.33 -1.72; N 0.21 2.28 1.96; Al -1.66 2.31 -1.32; Al 2.14 -2.11 1.04; Al -0.50 -3.09 -0.92; Al 1.46 2.86 -0.79; N 1.34 -3.05 -0.47; N -2.93 0.93 -1.66; N 2.82 2.18 0.33"}, "cell 3": {"charge_correction_in_that_eV": 1.09, "film's_bonds_changed": {"broken": {"Al–N": 7}, "made": {"Al–N": 6}}, "neighbours_Å": "N 1.84, N 1.85, N 1.87, N 1.95", "guest's_Bader_charge_e": 2.49, "cell's_moment_μB": 0, "atoms_within_3.6_Å_of_the_guest_xyz": "N -0.58 1.46 0.96; N 1.52 -0.04 -1.05; N 0.06 -1.11 1.51; N -1.11 -1.04 -1.22; Al 0.34 -0.63 -2.39; Al 0.04 0.59 2.46; Al -1.66 -1.60 1.44; Al 0.94 -2.66 1.09; Al -2.76 1.24 -0.10; Al -0.60 3.09 0.18; N -3.00 -0.21 1.22; Al 2.98 -1.19 -0.51; Al 2.73 1.42 -1.19; Al -1.28 -2.94 -0.95; N 1.88 0.61 2.72; N -1.84 2.66 -1.13; N -0.17 0.90 -3.37; Al -2.70 -0.86 -2.14; N 0.43 -3.50 -0.50"}}}}, "charges_with_no_value": {"+2": "In r²SCAN much of the spin lies in the film, away from the guest, in most or all of the cells."}, "doubts": ["Some of these results are doubtful; see the notes after them."], "notes_on_the_results": {"doubts": ["At charge 0 in cell 2, in r²SCAN, r²SCAN+rVV10, PBEsol, HSE06 and DD-PBE0, an electron lies in the film, away from the guest.", "At charge 0 in cell 3, the program questions the state or energy in r²SCAN+rVV10, PBEsol, HSE06 and DD-PBE0 (unconfirmed_state).", "At charge +1 in cell 2, the charge may only just stay at the guest, as it didn't in the search's first look, which can have been at another site."]}, "run_times": ["the guest's starting places, by geometry alone, 3 runs: 6 s each on 4 vCPUs (AMD EPYC).", "relaxations with a learned potential, and not DFT, 24 runs (109 atoms): 5 to 25 s each on one shared H100.", "relaxations at each charge, in r²SCAN at the searches' cutoff, in our DFT code, 3 runs (109 atoms): 308 to 576 s each on 8 vCPUs (AMD EPYC).", "single points in r²SCAN, then r²SCAN+rVV10, then PBEsol, with the search for lower states, in our DFT code, 12 runs (108 to 109 atoms): 38 to 287 s each on 8 vCPUs (AMD EPYC, Intel Xeon).", "single points in HSE06, then DD-PBE0, with the search for lower states, in our DFT code, 12 runs (108 to 109 atoms): 12 to 41 s each on one H200.", "relaxations of the film with the guest taken out, in r²SCAN at the searches' cutoff, in our DFT code, 3 runs (108 atoms): 171 to 301 s each on 4 vCPUs (AMD EPYC).", "single points in r²SCAN, with the search for lower states, in our DFT code, 3 runs (108 atoms): 48 to 100 s each on 8 vCPUs (AMD EPYC).", "relaxations at each charge, in r²SCAN at the searches' cutoff, in our DFT code (109 atoms): 92 s on 4 vCPUs (AMD EPYC).", "the free atom in r²SCAN, in our DFT code (1 atoms): 227 s on 8 vCPUs (AMD EPYC).", "the free atom in r²SCAN+rVV10, in our DFT code (1 atoms): 298 s on 8 vCPUs (AMD EPYC).", "the free atom in PBEsol, in our DFT code (1 atoms): 52 s on 8 vCPUs (AMD EPYC).", "the free atom in HSE06, in our DFT code (1 atoms): 107 s on 8 vCPUs (AMD EPYC).", "the free atom in DD-PBE0, in our DFT code (1 atoms): 117 s on 8 vCPUs (AMD EPYC).", "the guest's own crystal, relaxed in r²SCAN, in our DFT code (1 atoms): 9 s on 8 vCPUs (AMD EPYC).", "the guest's own crystal, relaxed in r²SCAN+rVV10, in our DFT code (1 atoms): 8 s on 8 vCPUs (AMD EPYC).", "the guest's own crystal, relaxed in PBEsol, in our DFT code (1 atoms): 6 s on 8 vCPUs (AMD EPYC)."]}